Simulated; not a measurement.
{"formula": "Ag2Au2Zn7", "space_group": "C2/m", "property": "Mössbauer parameters", "of": {"nucleus": "197Au"}, "method": {"name": "r²SCAN", "program": "dft", "known_error": "Those of linear gold(I) were 11 to 38% too small, and those of square-planar gold(III) up to 1.9 mm/s off, most of all where the measured one is near zero."}, "notes": ["Spin–orbit coupling is left out, which can move the gradients at and beside Au. In our tests it moved some heavy elements' by next to nothing, and Bi's in Bi₂Se₃ by over half."], "values": {"sites": {"Au": {"isomer_shift_mm_per_s": null, "quadrupole_splitting_mm_per_s": 0.89, "Vzz_1e21_V_per_m2": 8.33, "asymmetry": 0.13, "Vzz_axis": "along b"}}}, "structure": {"cell": {"a": 14.603, "b": 3.677, "c": 6.411, "beta": 104.42}, "sites": [["Ag", "4i", 0.4506, 0, 0.2694], ["Au", "4i", 0.3564, 0, 0.8069], ["Zn", "2a", 0, 0, 0], ["Zn", "4i", 0.089, 0, 0.4502], ["Zn", "4i", 0.183, 0, 0.9091], ["Zn", "4i", 0.2758, 0, 0.3681]], "relaxed_in": "r²SCAN", "starting_structure": "a calculated one from the Alexandria database"}, "ground_state": {"method": "r²SCAN", "program": "dft", "energy_above_hull_meV_per_atom": 32, "magnetic_order": "none"}, "notes_on_the_results": {"notes": ["The parameters are for atoms at rest. Velocities are for the γ ray of 77.3 keV. The splitting has the sign of eQVzz, for the ground level's tabulated quadrupole moment Q of +547 mb (Stone, IAEA, INDC(NDS)-0833, 2021).", "At Au the isomer shift comes out as +2.36 mm/s.", "At Au, a coarser mesh of k-points changes the quadrupole splitting by 0.05 mm/s.", "By Löwdin's projections in the DFT code, Au's d orbitals hold 9.77 electrons, and dxy + dx²−y² − (dxz + dyz)/2 − dz² is 0.00, with z along the axis of Vzz. These counts move charge from anions to cations, so they compare only between sites with like neighbours, and to about 0.03 electron. A positive imbalance makes Vzz more positive, but uneven p orbitals, which aren't counted, often outweigh it.", "The isomer shift is against a source in Pt, from the density at the nucleus by a straight line that is fitted to the measured shifts of 12 sites. It misses those by nearly a fifth of their range, so the shift isn't given as a value."]}, "run_times": {"this_property": ["r²SCAN single point with electric field gradients (11 atoms, 1,250 k-points): 61 s on 16 vCPUs (Intel Xeon).", "r²SCAN single point with electric field gradients on a coarser k-mesh as a check (11 atoms, 600 k-points): 79 s on 4 vCPUs (Intel Xeon).", "r²SCAN single point (11 atoms, 600 k-points): 23 s on 16 vCPUs (AMD EPYC).", "Together these used 28 vCPU-minutes."]}}